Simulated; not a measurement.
{"formula": "Cr2TiTe4", "space_group": "Cm", "property": "orbital make-up of the electronic states", "method": {"name": "r²SCAN, with Löwdin's projections of the states", "program": "our DFT code", "known_error": "In our tests on 61 crystals, our DFT code and VASP agreed within 0.05 eV on a centre and 1 point on a share nine times in ten, but another choice of orbitals often changes a share by 10 to 60% of itself, and typically moves a centre by 0.1 eV, or by 0.3 for an early metal's d and 0.7 for a metal's p."}, "notes": ["Our DFT code projects the states on free atoms' orbitals, made orthogonal by Löwdin's method, and our own script averages over energy, so counts and shares are approximate.", "A shell's centre is the mean energy of the middle 80% of its filled states, over all its element's atoms, and its marks are the means around their 10% and 90% points. Its count includes its share of the bonds, so a formally empty shell has one too.", "Energies are from the Fermi level, and states are counted down to −17 eV. A shell may have gaps between its marks, so its centre is a mean and needn't be a level. Weight in a distant band can pull a mark far out, and the centre too.", "Densities of states are of both spins, and are converged to about 5%, except beside narrow peaks and in dips. Those at the Fermi level are averaged over about 0.1 eV, so beside a steep edge they take in its tail.", "The rest of the states lies in shells that aren't named, such as most elements' outer s, or in no orbital, as between the atoms. Most metals' empty p shells aren't projected on, so their neighbours' counts and shares take in part of that weight.", "These states are calculated without spin–orbit coupling, which would split Te 5p.", "The remaining notes are on the crystal's structure and ground state.", "r²SCAN can give a metal moments that are too large, or that the real one lacks, and can choose the wrong order."], "structure": {"cell": {"a": 14.404, "b": 3.962, "c": 6.954, "beta": 116.76}, "sites": [["Cr", "2a", 0, 0, 0], ["Cr", "2a", 0.2586, 0, 0.2837], ["Ti", "2a", 0.5142, 0, 0.5729], ["Te", "2a", 0.1422, 0, 0.8324], ["Te", "2a", 0.3742, 0, 0.7347], ["Te", "2a", 0.6236, 0, 0.3049], ["Te", "2a", 0.8936, 0, 0.2552]], "relaxed_in": "r²SCAN", "starting_structure": "a calculated one from the Alexandria database"}, "values": {"filled_shells": {"Cr 3d": {"electrons_per_atom": 4.9, "centre_eV": -2.29, "lower_mark_eV": -4.1, "upper_mark_eV": -1.0}, "Ti 3d": {"electrons_per_atom": 2.8, "centre_eV": -2.06, "lower_mark_eV": -5.4, "upper_mark_eV": -0.2}, "Te 5s": {"electrons_per_atom": 1.8, "centre_eV": -11.64, "lower_mark_eV": -12.4, "upper_mark_eV": -9.3}, "Te 5p": {"electrons_per_atom": 4.5, "centre_eV": -3.29, "lower_mark_eV": -5.1, "upper_mark_eV": -1.5}}, "states_at_the_fermi_level_per_eV_per_atom": 0.35, "mean_states_per_eV_per_atom_in_ranges_from_the_fermi_level": {"−1.5 to 0 eV": 0.46, "−0.3 to 0 eV": 0.41, "0 to 0.3 eV": 0.37, "0 to 1.5 eV": 0.65}, "shares_at_the_fermi_level_percent": {"Ti 3d": 40, "Cr 3d": 30, "Te 5p": 22, "Te 5s": 4, "the rest": 4}, "states_at_the_fermi_level_per_eV_per_atom_of_its_element": {"Cr 3d": 0.37, "Ti 3d": 0.98, "Te 5s": 0.022, "Te 5p": 0.13}}, "ground_state": {"method": "r²SCAN", "program": "our DFT code", "energy_above_hull_meV_per_atom": 22, "magnetic_order": "ferromagnetic"}, "notes_on_the_results": {"notes": ["Within 1.5 eV of the Fermi level the density of states, per eV and atom and averaged over about 0.1 eV, is highest (0.90) at +0.90 eV. Within 1.5 eV of the Fermi level it is lowest (0.28) at −0.35 eV.", "The remaining notes are on the crystal's structure and ground state.", "The crystal lies 22 meV per atom above another structure of this formula, one from the Materials Project in space group C2/m."]}, "run_times": {"this_property": ["Our DFT code, r²SCAN single point with density of states (7 atoms, 486 k-points, 3,179-point k-mesh for the density of states, spin-polarised): 4.5 min on 16 vCPUs (Intel Xeon)."]}}